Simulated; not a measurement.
{"formula": "UPdSn", "space_group": "P6_3/mmc", "property": "Mössbauer parameters", "of": {"nucleus": "119Sn"}, "method": {"name": "r²SCAN", "program": "dft", "known_error": "In our tests its isomer shifts missed 27 measured ones by 0.12 mm/s on average, and its splittings were typically a quarter off, and too large for tin(II)."}, "notes": ["The parameters are for atoms at rest. Velocities are for the γ ray of 23.87 keV. The splitting has the sign of eQVzz, for the excited level's tabulated quadrupole moment Q of −132 mb (Stone, IAEA, INDC(NDS)-0833, 2021).", "The hyperfine field rests on the calculated magnetic order, leaves out its orbital and dipolar parts, and isn't given as a value. At Sb in Pd₂MnSb it was 15% too large (Phys. Rev. C 13, OSTI 7362589).", "The isomer shift is against CaSnO₃ or SnO₂, from the density at the nucleus by a straight line that is fitted to the measured shifts of 27 sites. How well it ranks similar crystals hasn't been tested.", "Spin–orbit coupling is left out, which can move the gradients at and beside U and Sn. In our tests it moved some heavy elements' by next to nothing, and Bi's in Bi₂Se₃ by over half.", "The gradients are those of the magnetic state, whose order, uneven filling of the orbitals or slight distortion can give a site a gradient or an asymmetry that the structure's symmetry forbids.", "The remaining notes are on the crystal's structure and ground state.", "A partly filled 5f shell has several states in r²SCAN, and a calculation can end in one that is up to 0.1 eV per atom above the lowest, with another gap and another ranking of the magnetic orders. In our tests, r²SCAN's volumes for metals with moments on uranium ran from 4% too small to 7% too large.", "DFT can miss strong correlation in the 5f bands of uranium, so the real states at the Fermi level may be quite different.", "r²SCAN can give a metal moments that are too large, or that the real one lacks, and can choose the wrong order."], "caution": "The crystal's structure or ground state is in some doubt; see the notes after the results.", "structure": {"cell": {"a": 4.948, "c": 5.916}, "sites": [["U", "2a", 0, 0, 0], ["Pd", "2c", "1/3", "2/3", 0.25], ["Sn", "2d", "1/3", "2/3", 0.75]], "relaxed_in": "r²SCAN", "starting_structure": "a calculated one from the Materials Project"}, "values": {"sites": {"Sn": {"isomer_shift_mm_per_s": 1.8, "quadrupole_splitting_mm_per_s": -0.4, "Vzz_1e21_V_per_m2": 4.79, "asymmetry": 0.15, "Vzz_axis": "along c (towards a neighbouring Pd)", "contact_hyperfine_field_T": null}}}, "ground_state": {"method": "r²SCAN", "program": "dft", "energy_above_hull_meV_per_atom": 0, "magnetic_order": "antiferromagnetic"}, "notes_on_the_results": {"notes": ["At Sn the calculation gives a contact hyperfine field of size 8.3 T.", "By Löwdin's projections, Sn's valence shell holds 1.24 s and 2.69 p electrons, of which the p orbital along the axis of Vzz holds 0.90 electrons, and the two across it 0.89 each on average. These counts move charge from anions to cations, so they compare only between sites with like neighbours, and to about 0.03 electron. In our tests an imbalance of under 0.2 electron followed the gradient poorly. In a few test crystals an s electron was worth about +3.6 mm/s of shift, and a p electron −0.4.", "The remaining notes are on the crystal's structure and ground state.", "The ground state's moments on uranium are the spins alone, without the orbital moments that spin–orbit coupling brings. The real moments on uranium, and their order, may be quite different, and in many such metals they vanish."]}, "run_times": {"this_property": ["r²SCAN single point with electric field gradients, 2 runs (12 atoms, spin-polarised): 48 s (336 k-points) and 89 s (792 k-points) on 16 vCPUs (AMD EPYC).", "r²SCAN single point (12 atoms, 336 k-points, spin-polarised): 61 s on 16 vCPUs (AMD EPYC).", "Together these used 53 vCPU-minutes."]}}